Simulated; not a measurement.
{"formula": "C4H10CaN2O10", "space_group": "C2/c", "property": "orbital make-up of the electronic states", "method": {"name": "r²SCAN+rVV10, with Löwdin's projections of the states", "program": "our DFT code", "known_error": "In our tests on 61 crystals, our DFT code and VASP agreed within 0.05 eV on a centre and 1 point on a share nine times in ten, but another choice of orbitals often changes a share by 10 to 60% of itself, and typically moves a centre by 0.1 eV, or by 0.3 for an early metal's d and 0.7 for a metal's p."}, "notes": ["Our DFT code projects the states on free atoms' orbitals, made orthogonal by Löwdin's method, and our own script averages over energy, so counts and shares are approximate.", "A shell's centre is the mean energy of the middle 80% of its filled states, over all its element's atoms, and its marks are the means around their 10% and 90% points. Its count includes its share of the bonds, so a formally empty shell has one too.", "What a shell has below the lowest energy that is counted, as in the 2s bands of N, O and F, is left out, so its count can be short.", "Energies are from the valence-band top, and states are counted down to −12 eV. A shell may have gaps between its marks, so its centre is a mean and needn't be a level. Weight in a distant band can pull a mark far out, and the centre too.", "The shares of the highest filled and the lowest empty state are means over any states that are degenerate with them. Those within 0.3 eV can differ, since a flatter band nearby can outweigh that state.", "The rest of the states lies in shells that aren't named, such as most elements' outer s, or in no orbital, as between the atoms. Most metals' empty p shells aren't projected on, so their neighbours' counts and shares take in part of that weight.", "The empty d shell of Ca is projected on for the shares, and not for the counts.", "The d shell of Ca is wide enough to take in part of the neighbours' states, so its weight in the filled states can be too high.", "The remaining notes are on the crystal's structure and ground state.", "The gap in r²SCAN+rVV10 is typically 20 to 30% too narrow, by our tests."], "values": {"filled_shells": {"C 2p": {"electrons_per_atom": 2.6, "centre_eV": -4.71, "lower_mark_eV": -8.2, "upper_mark_eV": -1.1}, "O 2p": {"electrons_per_atom": 4.6, "centre_eV": -3.26, "lower_mark_eV": -8.1, "upper_mark_eV": -0.5}, "N 2p": {"electrons_per_atom": 1.8, "centre_eV": -7.73, "lower_mark_eV": -8.3, "upper_mark_eV": -7.0}, "H 1s": {"electrons_per_atom": 0.6, "centre_eV": -5.08, "lower_mark_eV": -9.3, "upper_mark_eV": -1.1}}, "shares_within_0.3_eV_of_the_valence_band_top_percent": {"O 2p": 72, "C 2p": 21, "H 1s": 5, "Ca 3d": 1, "the rest": 2}, "shares_within_0.3_eV_of_the_conduction_band_bottom_percent": {"O 2p": 56, "N 2p": 38, "Ca 3d": 1, "H 1s": 1, "the rest": 4}, "shares_of_the_highest_filled_state_percent": {"O 2p": 70, "C 2p": 23, "H 1s": 6, "the rest": 2}, "shares_of_the_lowest_empty_state_percent": {"O 2p": 54, "N 2p": 38, "Ca 3d": 2, "H 1s": 1, "the rest": 5}}, "structure": {"cell": {"a": 12.095, "b": 8.066, "c": 10.268, "beta": 102.83}, "sites": [["Ca", "4e", 0, 0.1872, 0.25], ["C", "8f", 0.033, 0.4206, 0.5236], ["C", "8f", 0.1501, 0.4214, 0.4933], ["O", "8f", 0.0288, 0.2833, 0.0446], ["O", "8f", 0.0785, 0.0582, 0.878], ["O", "8f", 0.1374, 0.3851, 0.3539], ["O", "8f", 0.164, -0.0032, 0.2195], ["O", "8f", 0.1882, 0.2437, 0.818], ["N", "8f", 0.1451, 0.1059, 0.8047], ["H", "8f", 0.0416, 0.4082, 0.6317], ["H", "8f", 0.0529, 0.2072, -0.0188], ["H", "8f", 0.1883, 0.4564, 0.0148], ["H", "8f", 0.2034, 0.3278, 0.5541], ["H", "8f", 0.205, 0.4246, 0.326]], "relaxed_in": "r²SCAN+rVV10", "starting_structure": "a measured one from the Crystallography Open Database"}, "ground_state": {"method": "r²SCAN+rVV10", "program": "our DFT code", "energy_above_hull_meV_per_atom": 467, "magnetic_order": "none"}, "notes_on_the_results": {"notes": ["The remaining notes are on the crystal's structure and ground state.", "Its volume ends 8% smaller than in the measured structure from which it began. The calculation leaves out thermal and zero-point expansion."]}, "run_times": {"this_property": ["Our DFT code, r²SCAN+rVV10 single point with density of states, 2 runs (54 atoms, 48 k-points, 486-point k-mesh for the density of states): 74 s to 1.7 min each on 16 vCPUs (AMD EPYC).", "Of these, the runs added for the analysis of the shells (methods run: r²SCAN+rVV10) used 27 vCPU-minutes.", "Of these, the runs added for the analysis of the band edges (methods run: r²SCAN+rVV10) used 20 vCPU-minutes.", "A calculation may also rest on runs that weren't added for it."]}}